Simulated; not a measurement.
{"formula": "TlBiS2", "space_group": "R-3m", "property": "point defect", "of": {"defect": "Tl vacancy"}, "method": {"name": "r²SCAN+rVV10 supercell at one k-point, searched from several starting structures in PBEsol, corrected for its size, and set against HSE06's band edges", "program": "VASP 6.6.1, with our DFT code for the band edges and the permittivity, and pydefect 0.10.1 for the correction"}, "notes": ["Charges from +1 to −1 were calculated, in a supercell of 48 atoms whose images lie 11.3 Å apart. There, at one mean-value k-point, away from Γ, VASP relaxed eight defect structures with PBEsol, and then, with r²SCAN+rVV10, the best at each charge that the defect held. A relaxation stops, often at its first step in the second functional, once it is predicted to gain under 4 meV more in the first or 8 meV in the second, and that gain is counted. One that runs out of steps may have up to 50 meV left. The size correction (after Kumagai and Oba) uses a static permittivity of 63 to 101 by axis.", "Only the nearest neighbours are listed, so longer bonds may be left out.", "The remaining notes are on the crystal's structure and ground state.", "The ground state's two gaps alone don't show whether spin–orbit coupling has inverted the bands.", "Without spin–orbit coupling, the gap in r²SCAN+rVV10 of a compound of Pb, Bi or Po can be far wider than the real one, as it is in PbTe and Bi₂Te₃.", "With spin–orbit coupling a gap in r²SCAN+rVV10 is usually too narrow, unless the bands are inverted, so it needn't be nearer the real one than the gap without."], "values": {"host_band_gap_eV": 0.83, "stable_charges": [0, -1], "transition_levels": [{"charges": "0/-1", "above_valence_band_eV": 0.0, "below_conduction_band_eV": 0.83, "kind": "shallow acceptor"}], "formation_energy_with_fermi_level_at_valence_band_top_eV": {"+1": 1.3, "0": 0.53, "-1": 0.53}, "formation_energy_with_fermi_level_in_mid_gap_eV": 0.11, "growth_for_these_energies": {"favours_the_defect": "most", "chemical_potentials_from_elements_at_0_K_eV": {"Tl": -0.87}, "in_equilibrium_with": ["elemental S", "solid Bi₂S₃ from the Materials Project"]}, "opposite_growth": {"chemical_potentials_from_elements_at_0_K_eV": {"Tl": -0.25}, "in_equilibrium_with": ["elemental Bi", "solid Tl₄Bi₂S₅ from the Materials Project"], "adds_to_formation_energy_eV": 0.62}}, "structure": {"cell": {"a": 4.095, "c": 22.098}, "sites": [["Tl", "3a", 0, 0, 0], ["Bi", "3b", 0, 0, 0.5], ["S", "6c", 0, 0, 0.2376]], "relaxed_in": "r²SCAN+rVV10", "starting_structure": "a measured one from the Crystallography Open Database"}, "ground_state": {"method": "r²SCAN+rVV10", "program": "our DFT code", "energy_above_hull_meV_per_atom": 0, "magnetic_order": "none"}, "notes_on_the_results": {"notes": ["Aligned by the mean electrostatic potential, HSE06's valence-band top lies 0.15 eV below r²SCAN+rVV10's, and its conduction-band bottom 0.07 eV above r²SCAN+rVV10's, whose gap is 0.61 eV with the supercell's settings. These values leave out spin–orbit coupling, which narrows the ground state's gap by 0.52 eV. Unless it is said below, a deep level stays put while those edges move, so its depth changes by that edge's shift.", "The level (0/−1) is shallow: no deeper state of its hole was found by a search that began in PBEsol, and a hydrogen-like model with a calculated band mass of 0.24 free-electron masses binds it by under 0.01 eV. No positive state was found to be stable in the gap (though the crossing (+1/−1) lies only 0.39 eV inside the valence band).", "At a charge of −1, its 6 nearest S (at first 3.17 Å away) move by under 0.05 Å on average.", "At a charge of +1 it or the atoms near it can rearrange, but the best such structure that was found misses being stable by 0.78 eV where it comes nearest: one S atom nearby moves 1.2 Å towards the site, and then has 1 S at 2.09 Å, while one other S atom moves 1.1 Å towards the site.", "With the Fermi level less than 0.31 eV below the conduction-band bottom its energy is below zero, so it would form until it had pushed the Fermi level back."], "on_the_method": {"known_error": "This sort of defect wasn't checked systematically, but donors' levels deeper than 0.1 eV were 0.4 eV from measured ones on average, and anion vacancies' 0.6 eV; formation energies were 0.5 eV off for Schottky and Frenkel pairs, nearly all in halides, and a like calculation of neutral oxygen vacancies was 0.8 eV off."}}, "run_times": {"this_property": ["Our DFT code, r²SCAN single point, 2 runs (4 atoms): 3 s (100 k-points) and 3 s (392 k-points) on 4 vCPUs (AMD EPYC).", "Our DFT code, r²SCAN single point with band energies, 2 runs (4 atoms, 256 k-points): 3 s (bands at 14 k-points) and 5 s (bands at 150 k-points) on 4 vCPUs (AMD EPYC).", "Our DFT code, HSE06 single point with band energies (4 atoms, 196 k-points, bands at 1 k-point): 44 s on 16 vCPUs (Intel Xeon).", "Our DFT code, r²SCAN single point with band energies (4 atoms, 196 k-points, bands at 4 k-points): 7 s on 4 vCPUs (Intel Xeon).", "Our DFT code, r²SCAN DFPT Γ-point phonons, permittivity and Born charges with their ground state (4 atoms, 392 k-points, further k-points of its own for the field's response): 30 s on 16 vCPUs (Intel Xeon).", "Our DFT code, r²SCAN DFPT Γ-point phonons with their ground state (4 atoms, 1,728 k-points): 38 s on 16 vCPUs (Intel Xeon).", "pydefect, finite-size charge corrections, 7 runs: 2 to 3 s each on 4 vCPUs (AMD EPYC), summing to 18 s.", "Its runs, timed or not, include those on the perfect crystal, and any on an element, but not those behind its hull of competing phases."]}}